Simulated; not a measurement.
{"formula": "Sn3SeS2", "space_group": "C2/c", "property": "band gap", "method": {"name": "HSE06, without phonons or spin–orbit coupling, but for the values that name the coupling", "program": "dft", "known_error": "In our tests HSE06 closed several narrow gaps, of up to 0.3 eV, and an optical one of 0.75 eV. A zero can also be false where the real crystal has a lower symmetry."}, "notes": ["The calculation keeps the crystal's symmetry, so it could miss a gap that needs orbitals or charges to order, or atoms to pair.", "The change that spin–orbit coupling makes to the gap is from HSE06 made self-consistent with it.", "A gap that the coupling opens usually lies between inverted bands.", "The remaining notes are on the crystal's structure and ground state.", "The ground state's two gaps alone don't show whether spin–orbit coupling has inverted the bands."], "caution": "The crystal's structure or ground state is in some doubt; see the notes after the results.", "structure": {"cell": {"a": 7.134, "b": 12.463, "c": 7.166, "beta": 109.67}, "sites": [["Sn", "4c", 0.25, 0.25, 0], ["Sn", "8f", 0.2418, 0.0867, 0.5052], ["Se", "4e", 0, 0.5796, 0.25], ["S", "4e", 0, 0.2571, 0.25], ["S", "4e", 0, 0.9134, 0.25]], "relaxed_in": "r²SCAN+rVV10", "starting_structure": "a calculated one from the Alexandria database"}, "values": {"band_gap_eV": 0.0, "band_gap_with_spin_orbit_eV": 0.12}, "ground_state": {"method": "r²SCAN+rVV10", "program": "dft", "energy_above_hull_meV_per_atom": 80, "band_gap_eV": 0.0, "band_gap_with_spin_orbit_eV": 0.11, "magnetic_order": "none"}, "notes_on_the_results": {"notes": ["The bands touch, cross or nearly do, so any gap is under 0.05 eV.", "The band edges aren't followed once the gap has closed, so how far the bands overlap or have crossed is unknown.", "The remaining notes are on the crystal's structure and ground state.", "The ground state's bands, in r²SCAN+rVV10, touch or overlap only slightly, and that functional can close a real gap."]}, "run_times": {"this_property": ["HSE06 single point with band energies (12 atoms, 4×4×4 k-mesh, bands at 6 k-points): 43 s on 16 vCPUs (AMD EPYC).", "HSE06+SOC single point with band energies, 4 runs (12 atoms, 4×4×4 k-mesh): from 3.5 min (bands at 3 k-points) to 4.2 min (bands at 16 k-points) on 32 vCPUs (AMD EPYC), summing to 16 min.", "Together these used 8.5 vCPU-hours."]}}